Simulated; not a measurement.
{"pair": "S–Co", "atomic_numbers": [16, 27], "series": ["Short-range repulsion between S and another atom", "Short-range repulsion between Co and another atom"], "about": "The energy of two neutral atoms as they're pushed together, over that of the separate atoms in the same method. It sets how an ion scatters and slows in plasma etching, sputtering and implantation. Each value is that of the lowest electronic state found with the nuclei at rest. A real collision can be too fast to stay in that state, and can eject electrons, and in a solid the neighbours change the last few eV.", "method": "All-electron calculations in PySCF, spin-unrestricted, with scalar relativity (spin-free X2C), Gaussian nuclei, density fitting and no spin–orbit coupling. The basis is Dyall's uncontracted all-electron triple-zeta one, to which we added even-tempered diffuse functions, and d and f functions in its gaps. It has no counterpoise correction. Of the functionals, r²SCAN is the main one, and only ωB97M-V has a term for dispersion.", "search": "At each distance r²SCAN searched the spins and the numbers of filled σ, π, δ and φ orbitals, in the like double-zeta basis, with real orbitals and the symmetry C2v. It moved one electron at a time, tried the neighbouring distances' configurations and orbitals, and tried opposite spins on the two atoms. The other methods ranked up to twelve of its configurations within 2 eV of its lowest, in that basis. Its own lowest few and each of theirs were then run in the triple-zeta basis, where each method gives its lowest. They all start from r²SCAN's orbitals, so they can miss a state that it puts higher or lacks, as where Hartree–Fock would part the two spins further, or slide into another of the same symmetry. No solution's stability was tested, so one may be a saddle point, and too high. For each free atom, up to eight within 2 eV were run in every method. A d-block atom was also run from every high-spin filling of its s and d orbitals, and of their hybrids. Under about 100 eV, Hartree–Fock then made a like search of its own for the pair, and gives the lower of its two results. MP2 and CCSD(T) weren't run on that search's states.", "correlated_methods": "CCSD(T) is unrestricted MP2 in the triple-zeta basis, plus the difference between CCSD(T) and MP2 in the double-zeta one, without its highest empty orbitals. For the pair it's the lowest over the configurations that are lowest in r²SCAN, ωB97M-V or MP2. A run with an amplitude over 0.6 has broken down, and isn't counted, for the pair or for an atom. CCSD(T) also needs the same Hartree–Fock determinant in both bases. So under 100 eV it isn't given where a jump in the difference between their MP2 correlation energies suggests otherwise, as at about 0.2% of points. MP2 and CCSD(T) correlate the outer 31 of the 43 electrons, and are given only at distances where a gap still lies between those and the rest. In MP2 tests of four heavy pairs that freeze shallow shells, that raised the repulsion by up to 4% at 20 to 110 eV, and by up to 16% at a few eV.", "formulas": "ZBL, Kr–C and Molière aren't calculations of this pair. They're the general screened Coulomb formulas that simulators of sputtering and implantation use, with the last two on Firsov's screening length, as in SDTrimSP's manual (Mutzke et al., report IPP 2019-02).", "numerical_checks": "A sample of 89 pairs was searched again, about twice as widely. Atoms with open d shells are the hardest to search, and there is one such atom in 39 of those pairs, and two in 14. Of the sample's 1845 distances, the second search was over 0.05 eV lower at 5 (at worst by 0.08 eV, for Mg–La at 2.2 Å, or 4% of its energy of 2.11 eV), and the first at 4 (at worst by 0.12 eV, for Br–Zr at 2 Å, or 7.1% of its energy of -1.67 eV). At 24 test geometries of 12 pairs, a much finer grid, exact integrals on the same density, and dropping fewer nearly dependent functions each moved r²SCAN's repulsion by at most 0.004 eV, and at most 0.7%.", "lab_check": "This sort of pair hasn't been checked against measurements, which we have only for pairs of noble gases. Pairs of noble gases missed our check against 26 curves of 14 pairs, which were fitted to the scattering of fast beams between 1954 and 1974, and mostly come from one review (Leonas, Sov. Phys. Usp. 15, 266 (1973)). At the middles of those curves, from 0.4 to 78 eV, r²SCAN's closest approach is off by a mean 5.4% (the mark was 5%, the signed mean is +3.7% and the worst 13%), CCSD(T)'s by 5.4% and the ZBL formula's by 9.7%. In its changes between pairs, of a mean 0.61 Å, r²SCAN is off by 21% (the mark was a third), with the right sign in 219 of the 222 over 0.1 Å.", "doubts": ["CCSD(T) puts the free Co atom's configuration that is lowest in r²SCAN 0.6 eV over another. So the two methods' curves end in unlike atoms, and r²SCAN's last few eV are less sure, as are the formulas' errors against them.", "Some of these results are doubtful; see the notes after them."], "free_atoms_in_r²SCAN": {"S": {"spin": 2, "highest_filled_level_eV": -6.39}, "Co": {"spin": 3, "highest_filled_level_eV": -4.22}}, "energies_eV": [{"distance_Å": 0.2, "r²SCAN": 8243.2, "LDA": 8225.8, "PBE0": 8239.2, "ωB97M-V": 8244.0, "Hartree–Fock": 8247.1, "MP2": 8242.8, "CCSD(T)": 8243.0, "ZBL": 8143.1, "Kr–C": 8283.5, "Molière": 8010.7}, {"distance_Å": 0.25, "r²SCAN": 5185.9, "LDA": 5171.9, "PBE0": 5183.3, "ωB97M-V": 5186.9, "Hartree–Fock": 5191.9, "MP2": 5187.6, "CCSD(T)": 5187.8, "ZBL": 5068.7, "Kr–C": 5224.1, "Molière": 5136.5}, {"distance_Å": 0.3, "r²SCAN": 3389.0, "LDA": 3377.7, "PBE0": 3387.0, "ωB97M-V": 3389.9, "Hartree–Fock": 3393.0, "MP2": 3389.3, "CCSD(T)": 3389.4, "ZBL": 3336.0, "Kr–C": 3484.9, "Molière": 3514.2}, {"distance_Å": 0.35, "r²SCAN": 2291.7, "LDA": 2281.2, "PBE0": 2290.8, "ωB97M-V": 2293.2, "Hartree–Fock": 2298.3, "MP2": 2293.6, "CCSD(T)": 2294.0, "ZBL": 2288.1, "Kr–C": 2418.5, "Molière": 2517.0}, {"distance_Å": 0.4, "r²SCAN": 1590.6, "LDA": 1581.3, "PBE0": 1589.7, "ωB97M-V": 1591.9, "Hartree–Fock": 1597.4, "MP2": 1591.3, "CCSD(T)": 1592.4, "ZBL": 1620.8, "Kr–C": 1729.2, "Molière": 1863.7}, {"distance_Å": 0.45, "r²SCAN": 1135.4, "LDA": 1127.4, "PBE0": 1134.5, "ωB97M-V": 1136.5, "Hartree–Fock": 1140.8, "MP2": 1135.7, "CCSD(T)": 1136.7, "ZBL": 1178.4, "Kr–C": 1265.9, "Molière": 1414.1}, {"distance_Å": 0.5, "r²SCAN": 835.7, "LDA": 828.8, "PBE0": 835.0, "ωB97M-V": 836.7, "Hartree–Fock": 840.6, "MP2": 835.9, "CCSD(T)": 836.8, "ZBL": 875.3, "Kr–C": 945.0, "Molière": 1092.8}, {"distance_Å": 0.6, "r²SCAN": 482.3, "LDA": 477.2, "PBE0": 482.2, "ωB97M-V": 483.4, "Hartree–Fock": 487.5, "MP2": 482.7, "CCSD(T)": 483.5, "ZBL": 508.2, "Kr–C": 551.9, "Molière": 678.7}, {"distance_Å": 0.7, "r²SCAN": 274.0, "LDA": 269.6, "PBE0": 274.3, "ωB97M-V": 275.1, "Hartree–Fock": 280.8, "MP2": 273.3, "CCSD(T)": 275.1, "ZBL": 310.7, "Kr–C": 338.7, "Molière": 436.7}, {"distance_Å": 0.8, "r²SCAN": 153.3, "LDA": 149.4, "PBE0": 153.7, "ωB97M-V": 154.3, "Hartree–Fock": 160.1, "MP2": 151.7, "CCSD(T)": 154.1, "ZBL": 197.4, "Kr–C": 216.0, "Molière": 287.8}, {"distance_Å": 0.9, "r²SCAN": 88.71, "LDA": 85.25, "PBE0": 89.19, "ωB97M-V": 89.64, "Hartree–Fock": 95.68, "MP2": 86.78, "CCSD(T)": 89.41, "ZBL": 129.2, "Kr–C": 141.9, "Molière": 192.9}, {"distance_Å": 1.0, "r²SCAN": 53.09, "LDA": 50.1, "PBE0": 53.78, "ωB97M-V": 54.37, "Hartree–Fock": 60.26, "MP2": 51.18, "CCSD(T)": 54.02, "ZBL": 86.6, "Kr–C": 95.39, "Molière": 131.0}, {"distance_Å": 1.1, "r²SCAN": 32.23, "LDA": 29.45, "PBE0": 32.89, "ωB97M-V": 33.36, "Hartree–Fock": 39.42, "MP2": 30.45, "CCSD(T)": 33.14, "ZBL": 59.22, "Kr–C": 65.32, "Molière": 89.92}, {"distance_Å": 1.2, "r²SCAN": 19.32, "LDA": 16.66, "PBE0": 19.99, "ωB97M-V": 20.37, "Hartree–Fock": 26.15, "MP2": 18.12, "CCSD(T)": 20.27, "ZBL": 41.2, "Kr–C": 45.39, "Molière": 62.22}, {"distance_Å": 1.3, "r²SCAN": 10.82, "LDA": 8.162, "PBE0": 11.5, "ωB97M-V": 11.81, "Hartree–Fock": 16.97, "MP2": 10.31, "CCSD(T)": 11.74, "ZBL": 29.12, "Kr–C": 31.9, "Molière": 43.36}, {"distance_Å": 1.4, "r²SCAN": 4.819, "LDA": 2.713, "PBE0": 5.514, "ωB97M-V": 5.788, "Hartree–Fock": 10.78, "MP2": 5.403, "CCSD(T)": 5.912, "ZBL": 20.87, "Kr–C": 22.63, "Molière": 30.4}, {"distance_Å": 1.5, "r²SCAN": 0.921, "LDA": -0.765, "PBE0": 1.631, "ωB97M-V": 1.875, "Hartree–Fock": 6.584, "MP2": 1.813, "CCSD(T)": 2.008, "ZBL": 15.15, "Kr–C": 16.18, "Molière": 21.42}, {"distance_Å": 1.6, "r²SCAN": -1.518, "LDA": -3.078, "PBE0": -0.808, "ωB97M-V": -0.585, "Hartree–Fock": 3.748, "MP2": -0.406, "CCSD(T)": -0.462, "ZBL": 11.13, "Kr–C": 11.64, "Molière": 15.16}, {"distance_Å": 1.8, "r²SCAN": -3.713, "LDA": -5.081, "PBE0": -3.033, "ωB97M-V": -2.824, "Hartree–Fock": 0.696, "MP2": -2.109, "CCSD(T)": -2.722, "ZBL": 6.207, "Kr–C": 6.11, "Molière": 7.681}], "closest_approach": {"about": "The turning point of a head-on collision with that energy in the centre-of-mass frame, by interpolating each method's energies.", "values": [{"energy_eV": 1, "distance_Å": {"r²SCAN": 1.497, "LDA": 1.444, "PBE0": 1.521, "ωB97M-V": 1.53, "Hartree–Fock": 1.763, "MP2": 1.53, "CCSD(T)": 1.535, "ZBL": 2.518, "Kr–C": 2.385, "Molière": 2.42}, "formulas'_errors_in_%_of_r²SCAN's_distance": {"ZBL": 68.2, "Kr–C": 59.3, "Molière": 61.6}, "of_the_methods_but_Hartree–Fock": {"spread_in_%_of_r²SCAN's_distance": 6.1, "against_ZBL": "all stop the atoms closer together"}}, {"energy_eV": 3, "distance_Å": {"r²SCAN": 1.441, "LDA": 1.393, "PBE0": 1.459, "ωB97M-V": 1.466, "Hartree–Fock": 1.632, "MP2": 1.462, "CCSD(T)": 1.47, "ZBL": 2.069, "Kr–C": 2.026, "Molière": 2.083}, "formulas'_errors_in_%_of_r²SCAN's_distance": {"ZBL": 43.6, "Kr–C": 40.6, "Molière": 44.5}, "of_the_methods_but_Hartree–Fock": {"spread_in_%_of_r²SCAN's_distance": 5.3, "against_ZBL": "all stop the atoms closer together"}}, {"energy_eV": 10, "distance_Å": {"r²SCAN": 1.312, "LDA": 1.274, "PBE0": 1.322, "ωB97M-V": 1.326, "Hartree–Fock": 1.416, "MP2": 1.305, "CCSD(T)": 1.326, "ZBL": 1.636, "Kr–C": 1.647, "Molière": 1.722}, "formulas'_errors_in_%_of_r²SCAN's_distance": {"ZBL": 24.7, "Kr–C": 25.5, "Molière": 31.3}, "of_the_methods_but_Hartree–Fock": {"spread_in_%_of_r²SCAN's_distance": 4.0, "against_ZBL": "all stop the atoms closer together"}}, {"energy_eV": 30, "distance_Å": {"r²SCAN": 1.114, "LDA": 1.097, "PBE0": 1.119, "ωB97M-V": 1.122, "Hartree–Fock": 1.167, "MP2": 1.103, "CCSD(T)": 1.121, "ZBL": 1.291, "Kr–C": 1.318, "Molière": 1.404}, "formulas'_errors_in_%_of_r²SCAN's_distance": {"ZBL": 15.9, "Kr–C": 18.3, "Molière": 26.0}, "of_the_methods_but_Hartree–Fock": {"spread_in_%_of_r²SCAN's_distance": 2.3, "against_ZBL": "all stop the atoms closer together"}}, {"energy_eV": 100, "distance_Å": {"r²SCAN": 0.878, "LDA": 0.871, "PBE0": 0.878, "ωB97M-V": 0.879, "Hartree–Fock": 0.891, "MP2": 0.874, "CCSD(T)": 0.879, "ZBL": 0.963, "Kr–C": 0.988, "Molière": 1.072}, "formulas'_errors_in_%_of_r²SCAN's_distance": {"ZBL": 9.8, "Kr–C": 12.6, "Molière": 22.1}, "of_the_methods_but_Hartree–Fock": {"spread_in_%_of_r²SCAN's_distance": 0.9, "against_ZBL": "all stop the atoms closer together"}}, {"energy_eV": 300, "distance_Å": {"r²SCAN": 0.684, "LDA": 0.681, "PBE0": 0.684, "ωB97M-V": 0.685, "Hartree–Fock": 0.688, "MP2": 0.684, "CCSD(T)": 0.685, "ZBL": 0.707, "Kr–C": 0.726, "Molière": 0.79}, "formulas'_errors_in_%_of_r²SCAN's_distance": {"ZBL": 3.4, "Kr–C": 6.2, "Molière": 15.5}, "of_the_methods_but_Hartree–Fock": {"spread_in_%_of_r²SCAN's_distance": 0.5, "against_ZBL": "all stop the atoms closer together"}}, {"energy_eV": 1000, "distance_Å": {"r²SCAN": 0.4702, "LDA": 0.469, "PBE0": 0.4701, "ωB97M-V": 0.4704, "Hartree–Fock": 0.471, "MP2": 0.4703, "CCSD(T)": 0.4704, "ZBL": 0.4772, "Kr–C": 0.4901, "Molière": 0.518}, "formulas'_errors_in_%_of_r²SCAN's_distance": {"ZBL": 1.5, "Kr–C": 4.2, "Molière": 10.1}, "of_the_methods_but_Hartree–Fock": {"spread_in_%_of_r²SCAN's_distance": 0.3, "against_ZBL": "all stop the atoms closer together"}}, {"energy_eV": 3000, "distance_Å": {"r²SCAN": 0.3152, "LDA": 0.3147, "PBE0": 0.3151, "ωB97M-V": 0.3152, "Hartree–Fock": 0.3154, "MP2": 0.3152, "CCSD(T)": 0.3152, "ZBL": 0.3136, "Kr–C": 0.3199, "Molière": 0.323}, "formulas'_errors_in_%_of_r²SCAN's_distance": {"ZBL": -0.5, "Kr–C": 1.5, "Molière": 2.5}, "of_the_methods_but_Hartree–Fock": {"spread_in_%_of_r²SCAN's_distance": 0.2, "against_ZBL": "all stop the atoms farther apart"}}]}, "momentum_transfer_cross_section": {"about": "The classical scattering integral of 1 − cos θ over the impact area, at that energy in the centre-of-mass frame, by our own quadrature. A calculated curve counts only where it's positive, so the pair's attraction is left out. The nuclear stopping is the energy that the moving atom loses to one at rest, integrated over the impact area, and so is that area times half its loss in a head-on collision. It's for the elements' mean masses, and leaves out electronic stopping.", "values": [{"energy_eV": 100, "area_Å²": {"r²SCAN": 2.84, "LDA": 2.79, "PBE0": 2.85, "ωB97M-V": 2.86, "MP2": 2.8, "CCSD(T)": 2.86, "ZBL": 3.51, "Kr–C": 3.69, "Molière": 4.29}, "formulas'_errors_in_%_of_r²SCAN's_area": {"ZBL": 23.2, "Kr–C": 29.7, "Molière": 50.9}, "nuclear_stopping": {"S on Co": {"energy_in_the_laboratory_eV": 154, "eV_Å²": {"r²SCAN": 200.0, "ZBL": 247.0}}, "Co on S": {"energy_in_the_laboratory_eV": 284, "eV_Å²": {"r²SCAN": 368.0, "ZBL": 454.0}}}}, {"energy_eV": 300, "area_Å²": {"r²SCAN": 1.75, "LDA": 1.74, "PBE0": 1.76, "ωB97M-V": 1.76, "MP2": 1.75, "CCSD(T)": 1.76, "ZBL": 1.96, "Kr–C": 2.07, "Molière": 2.45}, "formulas'_errors_in_%_of_r²SCAN's_area": {"ZBL": 11.7, "Kr–C": 17.8, "Molière": 39.8}, "nuclear_stopping": {"S on Co": {"energy_in_the_laboratory_eV": 463, "eV_Å²": {"r²SCAN": 371.0, "ZBL": 414.0}}, "Co on S": {"energy_in_the_laboratory_eV": 851, "eV_Å²": {"r²SCAN": 682.0, "ZBL": 761.0}}}}, {"energy_eV": 1000, "area_Å²": {"r²SCAN": 0.909, "LDA": 0.904, "PBE0": 0.908, "ωB97M-V": 0.91, "MP2": 0.909, "CCSD(T)": 0.91, "ZBL": 0.936, "Kr–C": 0.988, "Molière": 1.14}, "formulas'_errors_in_%_of_r²SCAN's_area": {"ZBL": 3.0, "Kr–C": 8.7, "Molière": 25.6}, "nuclear_stopping": {"S on Co": {"energy_in_the_laboratory_eV": 1544, "eV_Å²": {"r²SCAN": 640.0, "ZBL": 660.0}}, "Co on S": {"energy_in_the_laboratory_eV": 2838, "eV_Å²": {"r²SCAN": 1180.0, "ZBL": 1210.0}}}}, {"energy_eV": 3000, "area_Å²": {"r²SCAN": 0.426, "LDA": 0.425, "PBE0": 0.426, "ωB97M-V": 0.427, "MP2": 0.427, "CCSD(T)": 0.427, "ZBL": 0.428, "Kr–C": 0.449, "Molière": 0.481}, "formulas'_errors_in_%_of_r²SCAN's_area": {"ZBL": 0.4, "Kr–C": 5.4, "Molière": 12.8}, "nuclear_stopping": {"S on Co": {"energy_in_the_laboratory_eV": 4632, "eV_Å²": {"r²SCAN": 901.0, "ZBL": 905.0}}, "Co on S": {"energy_in_the_laboratory_eV": 8515, "eV_Å²": {"r²SCAN": 1660.0, "ZBL": 1660.0}}}}]}, "electronic_states": {"about": "In r²SCAN. The screening is the energy as a share of the bare nuclei's repulsion. The spin is the excess of electrons with one spin over those with the other, or 2S. Where S² is well over S(S + 1), the determinant mixes several spin states, and its spin needn't be the true ground state's. Other methods' spins are given where their lowest configuration's differs. A dipole is positive if the second atom's end is. The next configuration's energy is over the lowest's, and is given only where one that was run lies within 1 eV. It has to differ in its numbers of σ, π, δ or φ electrons, or of doubly filled orbitals.", "values": [{"distance_Å": 0.2, "screening": 0.265, "electrons": "19 σ, 20 π, 4 δ", "spin": 1, "S²": 0.75, "highest_filled_level_eV": -4.07, "dipole_D": 0.78, "starts_tried": 7}, {"distance_Å": 0.25, "screening": 0.208, "electrons": "20 σ, 19 π, 4 δ", "spin": 1, "S²": 0.77, "highest_filled_level_eV": -4.03, "dipole_D": -4.86, "starts_tried": 10}, {"distance_Å": 0.3, "screening": 0.163, "electrons": "20 σ, 19 π, 4 δ", "spin": 1, "S²": 0.82, "highest_filled_level_eV": -3.38, "dipole_D": -5.23, "starts_tried": 15}, {"distance_Å": 0.35, "screening": 0.129, "electrons": "20 σ, 19 π, 4 δ", "spin": 1, "S²": 1.1, "highest_filled_level_eV": -1.78, "dipole_D": -2.85, "spin_in_other_methods": {"Hartree–Fock": 3, "MP2": 3}, "next_configuration_eV": 0.69, "starts_tried": 13}, {"distance_Å": 0.4, "screening": 0.102, "electrons": "19 σ, 20 π, 4 δ", "spin": 1, "S²": 0.76, "highest_filled_level_eV": -4.24, "dipole_D": 1.2, "next_configuration_eV": 0.98, "starts_tried": 6}, {"distance_Å": 0.45, "screening": 0.0821, "electrons": "19 σ, 20 π, 4 δ", "spin": 1, "S²": 0.75, "highest_filled_level_eV": -5.28, "dipole_D": 1.36, "starts_tried": 6}, {"distance_Å": 0.5, "screening": 0.0672, "electrons": "19 σ, 20 π, 4 δ", "spin": 1, "S²": 0.75, "highest_filled_level_eV": -5.38, "dipole_D": 1.5, "starts_tried": 6}, {"distance_Å": 0.6, "screening": 0.0465, "electrons": "19 σ, 20 π, 4 δ", "spin": 1, "S²": 0.76, "highest_filled_level_eV": -6.14, "dipole_D": 3.16, "starts_tried": 7}, {"distance_Å": 0.7, "screening": 0.0308, "electrons": "20 σ, 19 π, 4 δ", "spin": 1, "S²": 0.76, "highest_filled_level_eV": -5.16, "dipole_D": 5.1, "next_configuration_eV": 0.94, "starts_tried": 12}, {"distance_Å": 0.8, "screening": 0.0197, "electrons": "20 σ, 19 π, 4 δ", "spin": 1, "S²": 0.76, "highest_filled_level_eV": -4.78, "dipole_D": 3.77, "next_configuration_eV": 0.95, "starts_tried": 10}, {"distance_Å": 0.9, "screening": 0.0128, "electrons": "20 σ, 19 π, 4 δ", "spin": 1, "S²": 0.76, "highest_filled_level_eV": -4.52, "dipole_D": 2.88, "next_configuration_eV": 0.27, "starts_tried": 10}, {"distance_Å": 1.0, "screening": 0.00853, "electrons": "21 σ, 18 π, 4 δ", "spin": 3, "S²": 3.76, "highest_filled_level_eV": -5.11, "dipole_D": 0.01, "next_configuration_eV": 0.7, "starts_tried": 13}, {"distance_Å": 1.1, "screening": 0.0057, "electrons": "21 σ, 18 π, 4 δ", "spin": 3, "S²": 3.76, "highest_filled_level_eV": -5.23, "dipole_D": 0.86, "next_configuration_eV": 0.83, "starts_tried": 16}, {"distance_Å": 1.2, "screening": 0.00373, "electrons": "21 σ, 18 π, 4 δ", "spin": 3, "S²": 3.76, "highest_filled_level_eV": -4.91, "dipole_D": 1.28, "spin_in_other_methods": {"LDA": 1}, "next_configuration_eV": 0.19, "starts_tried": 43}, {"distance_Å": 1.3, "screening": 0.00226, "electrons": "22 σ, 18 π, 3 δ", "spin": 3, "S²": 3.76, "highest_filled_level_eV": -5.32, "dipole_D": 1.66, "spin_in_other_methods": {"LDA": 1, "MP2": 1, "CCSD(T)": 1}, "next_configuration_eV": 0.02, "starts_tried": 49}, {"distance_Å": 1.4, "screening": 0.00108, "electrons": "22 σ, 18 π, 3 δ", "spin": 3, "S²": 3.77, "highest_filled_level_eV": -5.56, "dipole_D": 2.03, "spin_in_other_methods": {"LDA": 1, "MP2": 1}, "next_configuration_eV": 0.42, "starts_tried": 42}, {"distance_Å": 1.5, "screening": 0.000222, "electrons": "22 σ, 18 π, 3 δ", "spin": 3, "S²": 3.77, "highest_filled_level_eV": -5.56, "dipole_D": 2.38, "spin_in_other_methods": {"MP2": 1}, "next_configuration_eV": 0.76, "starts_tried": 43}, {"distance_Å": 1.6, "screening": -0.00039, "electrons": "22 σ, 18 π, 3 δ", "spin": 3, "S²": 3.77, "highest_filled_level_eV": -5.55, "dipole_D": 2.77, "spin_in_other_methods": {"MP2": 1}, "next_configuration_eV": 0.92, "starts_tried": 43}, {"distance_Å": 1.8, "screening": -0.00107, "electrons": "22 σ, 18 π, 3 δ", "spin": 3, "S²": 3.77, "highest_filled_level_eV": -5.56, "dipole_D": 3.61, "spin_in_other_methods": {"MP2": 1}, "next_configuration_eV": 0.74, "starts_tried": 43}]}, "convergence_with_the_basis": [{"distance_Å": 0.3, "r²SCAN_eV": {"double_zeta": 3425.0, "triple_zeta": 3389.0, "quadruple_zeta": 3386.3}, "triple_over_quadruple_in_%": 0.1}, {"distance_Å": 0.7, "r²SCAN_eV": {"double_zeta": 277.4, "triple_zeta": 274.0, "quadruple_zeta": 273.8}, "triple_over_quadruple_in_%": 0.1}, {"distance_Å": 1.1, "r²SCAN_eV": {"double_zeta": 33.08, "triple_zeta": 32.23, "quadruple_zeta": 32.17}, "triple_over_quadruple_in_%": 0.2}, {"distance_Å": 1.4, "r²SCAN_eV": {"double_zeta": 5.102, "triple_zeta": 4.819, "quadruple_zeta": 4.809}, "triple_over_quadruple_in_%": 0.2}], "against_VASP": {"about": "How close VASP's PAW files can come. These are other runs than those above: r²SCAN without spin and with Fermi smearing of 0.3 eV, for the pair and its atoms, so that both codes treat spin and occupations alike. The values are free energies. VASP had its PBE-made files, a cubic box of 11 Å and the stated cutoff. Its error is against PySCF with all electrons, and includes those of its frozen cores, its overlapping spheres, its cutoff and its box, and that of PySCF's basis. The box's reached 3.5% in tests with Cs, at 3 eV. VASP's error is given as a percentage only where the all-electron repulsion is over 3 eV. A null is a run that didn't converge or finish, as VASP's may not where its spheres overlap far.", "values": [{"distance_Å": 0.8, "all_electrons_eV": 151.1, "VASP_eV": {"S and Co at 400 eV": 92.39, "S and Co_pv at 400 eV": 110.5, "S_h and Co_sv_GW at 900 eV": 97.85}, "error_in_%": {"S and Co at 400 eV": -38.8, "S and Co_pv at 400 eV": -26.8, "S_h and Co_sv_GW at 900 eV": -35.2}}, {"distance_Å": 0.9, "all_electrons_eV": 86.47, "VASP_eV": {"S and Co at 400 eV": 59.75, "S and Co_pv at 400 eV": 66.16, "S_h and Co_sv_GW at 900 eV": 63.1}, "error_in_%": {"S and Co at 400 eV": -30.9, "S and Co_pv at 400 eV": -23.5, "S_h and Co_sv_GW at 900 eV": -27.0}}, {"distance_Å": 1.0, "all_electrons_eV": 51.35, "VASP_eV": {"S and Co at 400 eV": 40.24, "S and Co_pv at 400 eV": 41.87, "S_h and Co_sv_GW at 900 eV": 42.17}, "error_in_%": {"S and Co at 400 eV": -21.6, "S and Co_pv at 400 eV": -18.5, "S_h and Co_sv_GW at 900 eV": -17.9}}, {"distance_Å": 1.1, "all_electrons_eV": 30.56, "VASP_eV": {"S and Co at 400 eV": 27.35, "S and Co_pv at 400 eV": 27.39, "S_h and Co_sv_GW at 900 eV": 27.59}, "error_in_%": {"S and Co at 400 eV": -10.5, "S and Co_pv at 400 eV": -10.4, "S_h and Co_sv_GW at 900 eV": -9.7}}, {"distance_Å": 1.2, "all_electrons_eV": 17.19, "VASP_eV": {"S and Co at 400 eV": 17.3, "S and Co_pv at 400 eV": 17.05, "S_h and Co_sv_GW at 900 eV": 16.53}, "error_in_%": {"S and Co at 400 eV": 0.6, "S and Co_pv at 400 eV": -0.8, "S_h and Co_sv_GW at 900 eV": -3.9}}, {"distance_Å": 1.3, "all_electrons_eV": 8.537, "VASP_eV": {"S and Co at 400 eV": 9.31, "S and Co_pv at 400 eV": 9.197, "S_h and Co_sv_GW at 900 eV": 8.44}, "error_in_%": {"S and Co at 400 eV": 9.1, "S and Co_pv at 400 eV": 7.7, "S_h and Co_sv_GW at 900 eV": -1.1}}, {"distance_Å": 1.4, "all_electrons_eV": 2.91, "VASP_eV": {"S and Co at 400 eV": 3.549, "S and Co_pv at 400 eV": 3.534, "S_h and Co_sv_GW at 900 eV": 2.89}}, {"distance_Å": 1.5, "all_electrons_eV": -0.687, "VASP_eV": {"S and Co at 400 eV": -0.281, "S and Co_pv at 400 eV": -0.293, "S_h and Co_sv_GW at 900 eV": -0.698}}, {"distance_Å": 1.6, "all_electrons_eV": -2.898, "VASP_eV": {"S and Co at 400 eV": -2.673, "S and Co_pv at 400 eV": -2.7, "S_h and Co_sv_GW at 900 eV": -2.903}}, {"distance_Å": 1.8, "all_electrons_eV": -4.808, "VASP_eV": {"S and Co at 400 eV": -4.749, "S and Co_pv at 400 eV": -4.76, "S_h and Co_sv_GW at 900 eV": -4.803}}, {"distance_Å": 2.0, "all_electrons_eV": -4.993, "VASP_eV": {"S and Co at 400 eV": -4.965, "S and Co_pv at 400 eV": -4.97, "S_h and Co_sv_GW at 900 eV": -4.982}}]}, "notes_on_the_results": {"doubts": ["At 0.35, 1.8 Å a coupled-cluster amplitude is over 0.25, so one determinant describes the pair poorly, and MP2 and CCSD(T) are less sure there.", "At 1.2 Å MP2 is over 1.5 eV and over 10% from CCSD(T), so its second order isn't enough there."]}, "run_times": ["a free atom's levels in PySCF, in r²SCAN and then Hartree–Fock, to choose its frozen core, 2 runs (1 atoms): 3 to 7 s each on 16 vCPUs (AMD EPYC).", "all-electron runs of a free atom in PySCF: a search of its configurations in r²SCAN, and then LDA, PBE0, ωB97M-V, Hartree–Fock, MP2 and CCSD(T), 2 runs (1 atoms): 11 to 148 s each on 16 vCPUs (AMD EPYC).", "all-electron runs of the pair at each distance in PySCF: a search of its configurations in r²SCAN, and then LDA, PBE0, ωB97M-V, Hartree–Fock, MP2 and CCSD(T) (2 atoms): 3,748 s on 16 vCPUs (Intel Xeon).", "a search of the pair's configurations, in all-electron Hartree–Fock in PySCF (2 atoms): 474 s on 16 vCPUs (AMD EPYC).", "all-electron runs of a free atom in PySCF, from each high-spin filling of its s and d orbitals: r²SCAN, LDA, PBE0, ωB97M-V, Hartree–Fock, MP2 and CCSD(T) (1 atoms): 153 s on 16 vCPUs (Intel Xeon).", "all-electron r²SCAN single points without spin in PySCF, of the pair and its atoms (2 atoms): 98 s on 16 vCPUs (AMD EPYC)."]}